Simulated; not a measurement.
{"formula": "BaZn2Si2O7", "space_group": "Cmcm", "property": "surface energy and band edges", "of": {"face": "(1 1 1)", "termination": "Ba, with 2 O at 0.38 Å beneath it as cut"}, "method": {"name": "r²SCAN on a slab, with HSE06 for the band edges that are marked so", "program": "dft", "known_error": "In our tests on ten faces, ionisation energies were on average 0.4 eV off in HSE06 and 0.8 in r²SCAN, and up to 1.1 and 1.7 too low (MgO), and seven faces' affinities 0.3 and 0.4 eV off on average, and up to 0.9 and 1.2; the surface energy is untested."}, "notes": ["The band edges are the crystal's own, and leave out the face's states in the gap.", "The cut parts a slightly buckled plane of atoms, and a face that ends in the whole plane can have very different values.", "The slab is bare and stoichiometric. A learned potential (PET-OMat) chose its cut and starting positions, from which r²SCAN relaxed it, with its middle held. A reconstruction may have been missed.", "The remaining notes are on the crystal's structure and ground state.", "The gap in r²SCAN is typically 20 to 30% too narrow, by our tests."], "values": {"surface_energy_J_per_m2": 0.82, "ionisation_energy_eV": 5.74, "electron_affinity_eV": 1.71, "ionisation_energy_hse06_eV": 6.61, "electron_affinity_hse06_eV": 1.34, "gap_at_face_eV": 3.89, "filled_surface_states_above_valence_top_eV": 0.13, "tensile_surface_stress_averaged_over_directions_N_per_m": -0.2, "outer_atoms_move_out_from_slab_middle_A": {"Ba": -0.13}}, "structure": {"cell": {"a": 12.96, "b": 7.838, "c": 6.625}, "sites": [["Ba", "4c", 0, 0.2335, 0.25], ["Zn", "8e", 0.2747, 0, 0], ["Si", "8g", 0.1187, 0.7962, 0.25], ["O", "4c", 0, 0.881, 0.25], ["O", "8g", 0.1929, 0.9663, 0.25], ["O", "16h", 0.1317, 0.3104, 0.5445]], "relaxed_in": "r²SCAN", "starting_structure": "a calculated one from the Materials Project", "slab": {"atoms": 120, "thickness_A": 23.6, "surface_cell": {"a": 7.57, "b": 10.06, "gamma": 69.5}}}, "ground_state": {"method": "r²SCAN", "program": "dft", "energy_above_hull_meV_per_atom": 0, "magnetic_order": "none"}, "notes_on_the_results": {"notes": ["The cut breaks 5.6 Ba–O (2.66 Å) and 5.6 Zn–O (1.94 to 1.98 Å) bonds per nm², for the two new faces together.", "The remaining notes are on the crystal's structure and ground state.", "The crystal's relaxation began in space group Cmc2_1 with 24 atoms in the primitive cell, and ended within 0.03 Å of the higher symmetry of space group Cmcm."]}, "run_times": {"this_property": ["The learned potential PET-OMat, first guess at the structure, which DFT may not use (24 atoms): 11 s on 4 vCPUs (AMD EPYC).", "The learned potential PET-OMat, screening and relaxations of candidate slabs, 3 runs (at most 128 atoms): from 1.9 min (1 face) to 11 min (13 faces) on 16 vCPUs (Intel Xeon), summing to 17 min.", "r²SCAN relaxation in a fixed cell, 6 runs (cell with vacuum): from 24 s (48 atoms, 9 k-points, 5 steps) to 1.7 min (120 atoms, 6 k-points, 7 steps) on 16 vCPUs (AMD EPYC), summing to 5.2 min.", "r²SCAN single point, 8 runs (cell with vacuum): from 12 s (48 atoms, 4 k-points) to 51 s (120 atoms, 6 k-points) on 16 vCPUs (AMD EPYC), summing to 3.5 min.", "r²SCAN single point, 4 runs: from 16 s (24 atoms, 36 k-points) to 48 s (48 atoms, 4 k-points, cell with vacuum) on 4 vCPUs (AMD EPYC), summing to 1.7 min.", "r²SCAN single point with band energies, 3 runs (cell with vacuum): from 45 s (72 atoms, 9 k-points, bands at 20 k-points) to 1.7 min (120 atoms, 6 k-points, bands at 17 k-points) on 16 vCPUs (AMD EPYC), summing to 3.6 min.", "r²SCAN single point with band energies, 2 runs (24 atoms, bands at 1 k-point): 11 s (3×3×3 k-mesh) and 15 s (36 k-points) on 4 vCPUs (AMD EPYC).", "HSE06 single point with band energies (24 atoms, 3×3×3 k-mesh, bands at 1 k-point): 18 s on 16 vCPUs (AMD EPYC).", "HSE06 single point, 3 runs (4 k-points, cell with vacuum): from 6.8 min (48 atoms) to 2.0 h (72 atoms) on 16 vCPUs (AMD EPYC), summing to 2.3 h.", "Together these used 45 vCPU-hours.", "These runs were for 3 cuts of its faces together."]}}